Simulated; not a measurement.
{"material": "amorphous B₀.₇Si₀.₃O₁.₆₅ on GaN", "family": "amorphous insulators on GaN and silicon carbide", "design": {"channel": "GaN", "host": "B", "guest": "Si", "share": 0.3, "nitrogen": 0}, "what": "one periodic stack of amorphous B₀.₇Si₀.₃O₁.₆₅ and GaN(0001), with two interfaces", "formula": "Ga120B34H18N120O90Si15", "method": "Quenched from the melt with the learned potential PET-MAD, and partly relaxed in r²SCAN with the channel's inner planes held. The barriers use this stack's line-up, HSE06 edges for the channel, and dielectric-dependent PBE0 edges for the vibrating glass. The channel is two mirrored halves, whose backs are capped with hydrogen and face each other across a gap.", "check_against_measurements": {"summary": "Barriers for holes were compared with 18 photoemission values from three groups, mostly of simple oxides on GaN. A change of insulator within one group's values was 0.63 eV off, against 1.03 eV for predicting no change, but among the metal oxides alone it was hardly better than predicting no change. Barriers for electrons failed the same check (1.6 eV off, no better than no change), and oxynitrides, the interface's own dipole and the other properties are unchecked.", "properties": {"barrier for holes": {"bar": "missed, with an error in a change of 0.63 eV, where 0.5 was allowed and predicting no change gives 1.03", "least_change_taken_as_resolved": "0.65 eV"}}, "failed": {"barrier for electrons": "an error in a change of 1.63 eV, against a bar of 0.50 and 1.60 for predicting no change"}}, "known_limit": "Against 12 measured cases on GaN and SiC, ten of this method's conduction edges were within about 0.8 eV, as often high as low. MgO's was about 3 eV too low, and that of an oxide of Al and Ti 1.5 eV too high. So a change in the barrier for electrons between insulators was no better than predicting none.", "caveats": ["By our own rule, a cell is partly crystallised if its cations' strongest Bragg peak is over half a perfect crystal's. Glassy ones have 0.15 to 0.4 of it, and some lie between.", "The hybrid's gaps of these glasses can miss those of real films by about 2 eV either way. Silica's is 9.9 eV against a measured 8.9 (Afanas'ev and Stesmans, 2000), and MgO's barriers on GaN are 2.3 eV for holes and 0.1 for electrons, against a measured 1.2 and 2.8 (Supardan and colleagues, 2019)."], "quench_ps": 13.8, "partly_crystallised": false, "strongest_bragg_peak_of_the_cations": 0.175, "barriers_ev": {"electrons": 4.266, "holes": 2.788}, "r2scan_gap_at_one_k_point_ev": 2.389, "largest_force_left_ev_angstrom": 0.08, "structure_from_learned_potential": {"lattice_angstrom": [[9.567, 5.524, 0.0], [-9.567, 5.524, 0.0], [0.0, 0.0, 47.13]], "sites_fractional": [["Ga", 0.0055, 0.4977, 0.597], ["Ga", 0.1547, 0.8209, 0.5939], ["Ga", 0.0028, 0.0067, 0.5913], ["Ga", 0.1653, 0.3371, 0.5953], ["Ga", 0.3347, 0.6748, 0.5971], ["Ga", 0.3197, 0.1617, 0.5979], ["Ga", 0.4975, 0.4938, 0.5951], ["Ga", 0.6718, 0.8322, 0.5945], ["Ga", 0.4964, 0.9992, 0.5934], ["Ga", 0.6558, 0.322, 0.5959], ["Ga", 0.8464, 0.667, 0.5932], ["Ga", 0.8327, 0.1665, 0.5935], ["N", 0.1667, 0.664, 0.5807], ["N", 0.3246, 0.995, 0.5834], ["N", 0.1672, 0.1735, 0.5804], ["N", 0.3349, 0.5071, 0.5829], ["N", 0.506, 0.8351, 0.5819], ["N", 0.4909, 0.3225, 0.5817], ["N", 0.6721, 0.6631, 0.5832], ["N", 0.8331, 0.9993, 0.5797], ["N", 0.6645, 0.1624, 0.5809], ["N", 0.829, 0.489, 0.5833], ["N", 0.001, 0.8409, 0.5794], ["N", 0.9973, 0.331, 0.5806], ["Ga", 0.1669, 0.6657, 0.5401], ["Ga", 0.3317, 0.0, 0.5408], ["Ga", 0.168, 0.1687, 0.5397], ["Ga", 0.3332, 0.5014, 0.541], ["Ga", 0.5006, 0.833, 0.5404], ["Ga", 0.4984, 0.3311, 0.5406], ["Ga", 0.6673, 0.6661, 0.5406], ["Ga", 0.833, 0.0001, 0.5392], ["Ga", 0.6669, 0.1665, 0.5398], ["Ga", 0.8329, 0.497, 0.541], ["Ga", 0.0004, 0.8345, 0.5388], ["Ga", 0.0, 0.3333, 0.5401], ["N", 0.0, 0.5, 0.5266], ["N", 0.1667, 0.8333, 0.5266], ["N", 0.0, 0.0, 0.5266], ["N", 0.1667, 0.3333, 0.5266], ["N", 0.3333, 0.6667, 0.5266], ["N", 0.3333, 0.1667, 0.5266], ["N", 0.5, 0.5, 0.5266], ["N", 0.6667, 0.8333, 0.5266], ["N", 0.5, 0.0, 0.5266], ["N", 0.6667, 0.3333, 0.5266], ["N", 0.8333, 0.6667, 0.5266], ["N", 0.8333, 0.1667, 0.5266], ["Ga", 0.0, 0.5, 0.4851], ["Ga", 0.1667, 0.8333, 0.4851], ["Ga", 0.0, 0.0, 0.4851], ["Ga", 0.1667, 0.3333, 0.4851], ["Ga", 0.3333, 0.6667, 0.4851], ["Ga", 0.3333, 0.1667, 0.4851], ["Ga", 0.5, 0.5, 0.4851], ["Ga", 0.6667, 0.8333, 0.4851], ["Ga", 0.5, 0.0, 0.4851], ["Ga", 0.6667, 0.3333, 0.4851], ["Ga", 0.8333, 0.6667, 0.4851], ["Ga", 0.8333, 0.1667, 0.4851], ["N", 0.1667, 0.6667, 0.4715], ["N", 0.3333, 1.0, 0.4715], ["N", 0.1667, 0.1667, 0.4715], ["N", 0.3333, 0.5, 0.4715], ["N", 0.5, 0.8333, 0.4715], ["N", 0.5, 0.3333, 0.4715], ["N", 0.6667, 0.6667, 0.4715], ["N", 0.8333, 1.0, 0.4715], ["N", 0.6667, 0.1667, 0.4715], ["N", 0.8333, 0.5, 0.4715], ["N", 0.0, 0.8333, 0.4715], ["N", 1.0, 0.3333, 0.4715], ["Ga", 0.1667, 0.6667, 0.43], ["Ga", 0.3333, 1.0, 0.43], ["Ga", 0.1667, 0.1667, 0.43], ["Ga", 0.3333, 0.5, 0.43], ["Ga", 0.5, 0.8333, 0.43], ["Ga", 0.5, 0.3333, 0.43], ["Ga", 0.6667, 0.6667, 0.43], ["Ga", 0.8333, 1.0, 0.43], ["Ga", 0.6667, 0.1667, 0.43], ["Ga", 0.8333, 0.5, 0.43], ["Ga", 0.0, 0.8333, 0.43], ["Ga", 1.0, 0.3333, 0.43], ["N", 0.0, 0.5, 0.4164], ["N", 0.1667, 0.8333, 0.4164], ["N", 0.0, 0.0, 0.4164], ["N", 0.1667, 0.3333, 0.4164], ["N", 0.3333, 0.6667, 0.4164], ["N", 0.3333, 0.1667, 0.4164], ["N", 0.5, 0.5, 0.4164], ["N", 0.6667, 0.8333, 0.4164], ["N", 0.5, 0.0, 0.4164], ["N", 0.6667, 0.3333, 0.4164], ["N", 0.8333, 0.6667, 0.4164], ["N", 0.8333, 0.1667, 0.4164], ["Ga", 0.0, 0.5, 0.3749], ["Ga", 0.1667, 0.8333, 0.3749], ["Ga", 0.0, 0.0, 0.3749], ["Ga", 0.1667, 0.3333, 0.3749], ["Ga", 0.3333, 0.6667, 0.3749], ["Ga", 0.3333, 0.1667, 0.3749], ["Ga", 0.5, 0.5, 0.3749], ["Ga", 0.6667, 0.8333, 0.3749], ["Ga", 0.5, 0.0, 0.3749], ["Ga", 0.6667, 0.3333, 0.3749], ["Ga", 0.8333, 0.6667, 0.3749], ["Ga", 0.8333, 0.1667, 0.3749], ["N", 0.1667, 0.6667, 0.3613], ["N", 0.3333, 1.0, 0.3613], ["N", 0.1667, 0.1667, 0.3613], ["N", 0.3333, 0.5, 0.3613], ["N", 0.5, 0.8333, 0.3613], ["N", 0.5, 0.3333, 0.3613], ["N", 0.6667, 0.6667, 0.3613], ["N", 0.8333, 1.0, 0.3613], ["N", 0.6667, 0.1667, 0.3613], ["N", 0.8333, 0.5, 0.3613], ["N", 0.0, 0.8333, 0.3613], ["N", 1.0, 0.3333, 0.3613], ["H", 0.3333, 1.0, 0.3397], ["H", 0.1667, 0.1667, 0.3397], ["H", 0.3333, 0.5, 0.3397], ["H", 0.5, 0.8333, 0.3397], ["H", 0.6667, 0.6667, 0.3397], ["H", 0.6667, 0.1667, 0.3397], ["H", 0.8333, 0.5, 0.3397], ["H", 0.0, 0.8333, 0.3397], ["H", 1.0, 0.3333, 0.3397], ["Ga", 0.9986, 0.4961, 0.0004], ["Ga", 0.161, 0.8309, 0.0003], ["Ga", 0.9959, 0.9915, 0.0019], ["Ga", 0.1694, 0.3322, 0.0014], ["Ga", 0.3302, 0.6641, 0.0001], ["Ga", 0.333, 0.1647, 0.0006], ["Ga", 0.5013, 0.4974, 0.0012], ["Ga", 0.6595, 0.827, 0.9992], ["Ga", 0.5028, 0.0075, 0.9991], ["Ga", 0.6696, 0.3312, 0.0032], ["Ga", 0.8238, 0.6527, 0.9998], ["Ga", 0.8441, 0.1639, 0.9986], ["N", 0.1628, 0.6656, 0.0134], ["N", 0.3312, 0.9979, 0.0132], ["N", 0.1625, 0.1615, 0.0138], ["N", 0.3346, 0.4994, 0.0145], ["N", 0.4956, 0.8356, 0.0124], ["N", 0.5002, 0.3288, 0.0151], ["N", 0.6641, 0.6642, 0.0138], ["N", 0.8283, 0.9914, 0.0134], ["N", 0.6769, 0.1657, 0.0132], ["N", 0.8342, 0.4965, 0.0153], ["N", 0.9903, 0.8227, 0.0139], ["N", 0.0043, 0.3315, 0.0138], ["Ga", 0.166, 0.6665, 0.0548], ["Ga", 0.3333, 0.9998, 0.0548], ["Ga", 0.1663, 0.1663, 0.0553], ["Ga", 0.3338, 0.5003, 0.0554], ["Ga", 0.4994, 0.8338, 0.0544], ["Ga", 0.4998, 0.3329, 0.0558], ["Ga", 0.6667, 0.6667, 0.055], ["Ga", 0.832, 0.9987, 0.0549], ["Ga", 0.6685, 0.1661, 0.0549], ["Ga", 0.834, 0.5003, 0.0558], ["Ga", 0.9984, 0.8312, 0.0551], ["Ga", 0.0003, 0.333, 0.0551], ["N", 0.0, 0.5, 0.0687], ["N", 0.1667, 0.8333, 0.0687], ["N", 0.0, 0.0, 0.0687], ["N", 0.1667, 0.3333, 0.0687], ["N", 0.3333, 0.6667, 0.0687], ["N", 0.3333, 0.1667, 0.0687], ["N", 0.5, 0.5, 0.0687], ["N", 0.6667, 0.8333, 0.0687], ["N", 0.5, 0.0, 0.0687], ["N", 0.6667, 0.3333, 0.0687], ["N", 0.8333, 0.6667, 0.0687], ["N", 0.8333, 0.1667, 0.0687], ["Ga", 0.0, 0.5, 0.1102], ["Ga", 0.1667, 0.8333, 0.1102], ["Ga", 0.0, 0.0, 0.1102], ["Ga", 0.1667, 0.3333, 0.1102], ["Ga", 0.3333, 0.6667, 0.1102], ["Ga", 0.3333, 0.1667, 0.1102], ["Ga", 0.5, 0.5, 0.1102], ["Ga", 0.6667, 0.8333, 0.1102], ["Ga", 0.5, 0.0, 0.1102], ["Ga", 0.6667, 0.3333, 0.1102], ["Ga", 0.8333, 0.6667, 0.1102], ["Ga", 0.8333, 0.1667, 0.1102], ["N", 0.1667, 0.6667, 0.1238], ["N", 0.3333, 1.0, 0.1238], ["N", 0.1667, 0.1667, 0.1238], ["N", 0.3333, 0.5, 0.1238], ["N", 0.5, 0.8333, 0.1238], ["N", 0.5, 0.3333, 0.1238], ["N", 0.6667, 0.6667, 0.1238], ["N", 0.8333, 1.0, 0.1238], ["N", 0.6667, 0.1667, 0.1238], ["N", 0.8333, 0.5, 0.1238], ["N", 0.0, 0.8333, 0.1238], ["N", 1.0, 0.3333, 0.1238], ["Ga", 0.1667, 0.6667, 0.1653], ["Ga", 0.3333, 1.0, 0.1653], ["Ga", 0.1667, 0.1667, 0.1653], ["Ga", 0.3333, 0.5, 0.1653], ["Ga", 0.5, 0.8333, 0.1653], ["Ga", 0.5, 0.3333, 0.1653], ["Ga", 0.6667, 0.6667, 0.1653], ["Ga", 0.8333, 1.0, 0.1653], ["Ga", 0.6667, 0.1667, 0.1653], ["Ga", 0.8333, 0.5, 0.1653], ["Ga", 0.0, 0.8333, 0.1653], ["Ga", 1.0, 0.3333, 0.1653], ["N", 0.0, 0.5, 0.1789], ["N", 0.1667, 0.8333, 0.1789], ["N", 0.0, 0.0, 0.1789], ["N", 0.1667, 0.3333, 0.1789], ["N", 0.3333, 0.6667, 0.1789], ["N", 0.3333, 0.1667, 0.1789], ["N", 0.5, 0.5, 0.1789], ["N", 0.6667, 0.8333, 0.1789], ["N", 0.5, 0.0, 0.1789], ["N", 0.6667, 0.3333, 0.1789], ["N", 0.8333, 0.6667, 0.1789], ["N", 0.8333, 0.1667, 0.1789], ["Ga", 0.0, 0.5, 0.2204], ["Ga", 0.1667, 0.8333, 0.2204], ["Ga", 0.0, 0.0, 0.2204], ["Ga", 0.1667, 0.3333, 0.2204], ["Ga", 0.3333, 0.6667, 0.2204], ["Ga", 0.3333, 0.1667, 0.2204], ["Ga", 0.5, 0.5, 0.2204], ["Ga", 0.6667, 0.8333, 0.2204], ["Ga", 0.5, 0.0, 0.2204], ["Ga", 0.6667, 0.3333, 0.2204], ["Ga", 0.8333, 0.6667, 0.2204], ["Ga", 0.8333, 0.1667, 0.2204], ["N", 0.1667, 0.6667, 0.234], ["N", 0.3333, 1.0, 0.234], ["N", 0.1667, 0.1667, 0.234], ["N", 0.3333, 0.5, 0.234], ["N", 0.5, 0.8333, 0.234], ["N", 0.5, 0.3333, 0.234], ["N", 0.6667, 0.6667, 0.234], ["N", 0.8333, 1.0, 0.234], ["N", 0.6667, 0.1667, 0.234], ["N", 0.8333, 0.5, 0.234], ["N", 0.0, 0.8333, 0.234], ["N", 1.0, 0.3333, 0.234], ["H", 0.3333, 1.0, 0.2556], ["H", 0.1667, 0.1667, 0.2556], ["H", 0.3333, 0.5, 0.2556], ["H", 0.5, 0.8333, 0.2556], ["H", 0.6667, 0.6667, 0.2556], ["H", 0.6667, 0.1667, 0.2556], ["H", 0.8333, 0.5, 0.2556], ["H", 0.0, 0.8333, 0.2556], ["H", 1.0, 0.3333, 0.2556], ["O", 0.8733, 0.7035, 0.8329], ["Si", 0.2421, 0.499, 0.9419], ["O", 0.0555, 0.8775, 0.6981], ["O", 0.6455, 0.3309, 0.9631], ["O", 0.7844, 0.8246, 0.8606], ["Si", 0.9283, 0.0465, 0.941], ["Si", 0.694, 0.3847, 0.7532], ["O", 0.0989, 0.4025, 0.6762], ["Si", 0.2868, 0.9777, 0.7343], ["O", 0.1115, 0.1155, 0.6763], ["O", 0.6671, 0.4562, 0.9208], ["Si", 0.5578, 0.4208, 0.8546], ["Si", 0.1018, 0.0385, 0.7061], ["B", 0.1083, 0.4041, 0.6468], ["O", 0.2498, 0.0942, 0.7229], ["O", 0.1402, 0.852, 0.9625], ["O", 0.7308, 0.1829, 0.8829], ["B", 0.7769, 0.7294, 0.6808], ["B", 0.5904, 0.3302, 0.9071], ["B", 0.8537, 0.0251, 0.635], ["O", 0.7831, 0.9302, 0.9276], ["Si", 0.4248, 0.5208, 0.7076], ["B", 0.6247, 0.8007, 0.6567], ["O", 0.4417, 0.0362, 0.7462], ["O", 0.5838, 0.3783, 0.8234], ["O", 0.9611, 0.3862, 0.8382], ["O", 0.612, 0.7884, 0.962], ["O", 0.0759, 0.4115, 0.7312], ["O", 0.5485, 0.8707, 0.6624], ["O", 0.8387, 0.3795, 0.7546], ["O", 0.5195, 0.7573, 0.7733], ["Si", 0.033, 0.7387, 0.8369], ["O", 0.0663, 0.621, 0.7571], ["O", 0.9767, 0.0234, 0.7262], ["O", 0.894, 0.4272, 0.8838], ["O", 0.3559, 0.0602, 0.8551], ["O", 0.0334, 0.6159, 0.8552], ["O", 0.4724, 0.4532, 0.9629], ["O", 0.3197, 0.7794, 0.7776], ["B", 0.5041, 0.5383, 0.6508], ["B", 0.651, 0.823, 0.9349], ["Si", 0.9832, 0.4828, 0.7383], ["B", 0.7765, 0.7048, 0.8508], ["O", 0.9176, 0.9977, 0.8254], ["O", 0.7919, 0.8114, 0.748], ["O", 0.1781, 0.8944, 0.76], ["O", 0.5435, 0.6711, 0.641], ["B", 0.5667, 0.2689, 0.807], ["O", 0.2603, 0.8674, 0.7083], ["O", 0.5222, 0.1398, 0.818], ["B", 0.6821, 0.0734, 0.8649], ["B", 0.8588, 0.9753, 0.7992], ["O", 0.1839, 0.0867, 0.88], ["O", 0.5974, 0.2904, 0.7789], ["B", 0.3472, 0.3358, 0.9602], ["O", 0.6183, 0.315, 0.723], ["O", 0.9867, 0.0299, 0.6327], ["O", 0.3458, 0.7693, 0.6307], ["O", 0.5642, 0.7598, 0.9121], ["B", 0.0854, 0.9145, 0.9477], ["O", 0.6989, 0.7931, 0.6805], ["O", 0.9371, 0.4356, 0.9647], ["O", 0.996, 0.6945, 0.6206], ["B", 0.5521, 0.1473, 0.6482], ["O", 0.3198, 0.2028, 0.9626], ["O", 0.5344, 0.2058, 0.9213], ["B", 0.9609, 0.475, 0.8589], ["B", 0.8273, 0.298, 0.8963], ["O", 0.0417, 0.1139, 0.9152], ["O", 0.2809, 0.3674, 0.7131], ["O", 0.2269, 0.3572, 0.9601], ["O", 0.7162, 0.9108, 0.7987], ["B", 0.2216, 0.0083, 0.8632], ["O", 0.7697, 0.0273, 0.8575], ["O", 0.11, 0.7397, 0.6699], ["B", 0.4746, 0.0727, 0.8436], ["O", 0.4894, 0.0124, 0.6346], ["O", 0.2311, 0.1037, 0.6337], ["O", 0.7802, 0.6595, 0.7043], ["O", 0.0893, 0.4377, 0.9281], ["O", 0.6664, 0.5835, 0.86], ["O", 0.1051, 0.937, 0.9193], ["O", 0.37, 0.5534, 0.8195], ["B", 0.9021, 0.9467, 0.7493], ["O", 0.8676, 0.5038, 0.6609], ["O", 0.6205, 0.0034, 0.7668], ["Si", 0.7103, 0.6545, 0.7349], ["B", 0.1092, 0.0466, 0.9044], ["Si", 0.1836, 0.4387, 0.7056], ["B", 0.0878, 0.3973, 0.8334], ["B", 0.3796, 0.6985, 0.7737], ["O", 0.3278, 0.596, 0.704], ["O", 0.6473, 0.0912, 0.7211], ["O", 0.5196, 0.0764, 0.9627], ["O", 0.4269, 0.6391, 0.8728], ["O", 0.5337, 0.1429, 0.6769], ["O", 0.9981, 0.9645, 0.9609], ["O", 0.3548, 0.5336, 0.9173], ["Si", 0.163, 0.7569, 0.7755], ["B", 0.1432, 0.8265, 0.6924], ["O", 0.9487, 0.5299, 0.708], ["O", 0.801, 0.3037, 0.6886], ["O", 0.1745, 0.4227, 0.8563], ["O", 0.0735, 0.4881, 0.632], ["O", 0.2813, 0.625, 0.9631], ["Si", 0.9595, 0.6689, 0.6542], ["B", 0.8224, 0.9487, 0.8477], ["O", 0.2965, 0.5549, 0.7729], ["O", 0.7301, 0.546, 0.7549], ["O", 0.8538, 0.7318, 0.6575], ["O", 0.9382, 0.0113, 0.7752], ["B", 0.4508, 0.6462, 0.9015], ["B", 0.5662, 0.0386, 0.7445], ["B", 0.6182, 0.8922, 0.7791], ["O", 0.1191, 0.8814, 0.8543], ["O", 0.7714, 0.5876, 0.963], ["B", 0.875, 0.4452, 0.6857], ["O", 0.8445, 0.2938, 0.9248], ["O", 0.4018, 0.3971, 0.8576], ["O", 0.499, 0.5103, 0.6791], ["B", 0.1224, 0.0994, 0.6477], ["O", 0.0998, 0.7464, 0.8064], ["O", 0.5465, 0.0151, 0.8556], ["B", 0.9599, 0.3922, 0.9398], ["B", 0.4553, 0.8723, 0.6445], ["Si", 0.6473, 0.2136, 0.7021], ["O", 0.7387, 0.8895, 0.6328], ["Si", 0.344, 0.5037, 0.8526], ["B", 0.6958, 0.4671, 0.9493], ["O", 0.9178, 0.1492, 0.9636], ["B", 0.2667, 0.4967, 0.7992], ["O", 0.4776, 0.4384, 0.6317], ["O", 0.6142, 0.263, 0.6329], ["O", 0.8424, 0.1387, 0.6325], ["B", 0.562, 0.1964, 0.949], ["O", 0.5728, 0.3255, 0.8786], ["O", 0.1568, 0.325, 0.6341], ["O", 0.5428, 0.5898, 0.7318], ["O", 0.132, 0.398, 0.8061]]}, "structure_after_r2scan": {"lattice_angstrom": [[9.567, 5.524, 0.0], [-9.567, 5.524, 0.0], [0.0, 0.0, 47.13]], "sites_fractional": [["Ga", 0.0078, 0.5007, 0.5971], ["Ga", 0.1565, 0.8234, 0.5943], ["Ga", 0.0037, 0.0083, 0.5916], ["Ga", 0.1664, 0.3392, 0.5956], ["Ga", 0.3358, 0.6774, 0.5972], ["Ga", 0.3209, 0.1636, 0.5978], ["Ga", 0.4988, 0.4962, 0.595], ["Ga", 0.6728, 0.834, 0.5947], ["Ga", 0.4967, 0.001, 0.5938], ["Ga", 0.6572, 0.3246, 0.5961], ["Ga", 0.8481, 0.6693, 0.5934], ["Ga", 0.8338, 0.169, 0.5936], ["N", 0.1681, 0.6666, 0.5807], ["N", 0.3257, 0.9971, 0.5833], ["N", 0.1677, 0.1751, 0.5805], ["N", 0.3357, 0.509, 0.583], ["N", 0.5074, 0.8377, 0.5819], ["N", 0.4922, 0.3247, 0.5817], ["N", 0.6737, 0.6655, 0.5832], ["N", 0.8346, 0.0016, 0.5798], ["N", 0.6651, 0.1642, 0.5811], ["N", 0.8308, 0.4916, 0.5835], ["N", 0.0022, 0.8428, 0.5795], ["N", 0.9988, 0.3333, 0.5807], ["Ga", 0.167, 0.666, 0.5401], ["Ga", 0.3317, 0.0001, 0.5409], ["Ga", 0.1679, 0.1689, 0.5398], ["Ga", 0.3331, 0.5017, 0.5411], ["Ga", 0.5007, 0.8335, 0.5405], ["Ga", 0.4985, 0.3313, 0.5407], ["Ga", 0.6676, 0.6665, 0.5407], ["Ga", 0.8333, 0.0005, 0.5393], ["Ga", 0.6669, 0.1666, 0.54], ["Ga", 0.8331, 0.4973, 0.5411], ["Ga", 0.0006, 0.8349, 0.5389], ["Ga", 0.0003, 0.3336, 0.5401], ["N", 0.0, 0.5, 0.5266], ["N", 0.1667, 0.8333, 0.5266], ["N", 0.0, 0.0, 0.5266], ["N", 0.1667, 0.3333, 0.5266], ["N", 0.3333, 0.6667, 0.5266], ["N", 0.3333, 0.1667, 0.5266], ["N", 0.5, 0.5, 0.5266], ["N", 0.6667, 0.8333, 0.5266], ["N", 0.5, 0.0, 0.5266], ["N", 0.6667, 0.3333, 0.5266], ["N", 0.8333, 0.6667, 0.5266], ["N", 0.8333, 0.1667, 0.5266], ["Ga", 0.0, 0.5, 0.4851], ["Ga", 0.1667, 0.8333, 0.4851], ["Ga", 0.0, 0.0, 0.4851], ["Ga", 0.1667, 0.3333, 0.4851], ["Ga", 0.3333, 0.6667, 0.4851], ["Ga", 0.3333, 0.1667, 0.4851], ["Ga", 0.5, 0.5, 0.4851], ["Ga", 0.6667, 0.8333, 0.4851], ["Ga", 0.5, 0.0, 0.4851], ["Ga", 0.6667, 0.3333, 0.4851], ["Ga", 0.8333, 0.6667, 0.4851], ["Ga", 0.8333, 0.1667, 0.4851], ["N", 0.1667, 0.6667, 0.4715], ["N", 0.3333, 1.0, 0.4715], ["N", 0.1667, 0.1667, 0.4715], ["N", 0.3333, 0.5, 0.4715], ["N", 0.5, 0.8333, 0.4715], ["N", 0.5, 0.3333, 0.4715], ["N", 0.6667, 0.6667, 0.4715], ["N", 0.8333, 1.0, 0.4715], ["N", 0.6667, 0.1667, 0.4715], ["N", 0.8333, 0.5, 0.4715], ["N", 0.0, 0.8333, 0.4715], ["N", 1.0, 0.3333, 0.4715], ["Ga", 0.1667, 0.6667, 0.43], ["Ga", 0.3333, 1.0, 0.43], ["Ga", 0.1667, 0.1667, 0.43], ["Ga", 0.3333, 0.5, 0.43], ["Ga", 0.5, 0.8333, 0.43], ["Ga", 0.5, 0.3333, 0.43], ["Ga", 0.6667, 0.6667, 0.43], ["Ga", 0.8333, 1.0, 0.43], ["Ga", 0.6667, 0.1667, 0.43], ["Ga", 0.8333, 0.5, 0.43], ["Ga", 0.0, 0.8333, 0.43], ["Ga", 1.0, 0.3333, 0.43], ["N", 0.0, 0.5, 0.4164], ["N", 0.1667, 0.8333, 0.4164], ["N", 0.0, 0.0, 0.4164], ["N", 0.1667, 0.3333, 0.4164], ["N", 0.3333, 0.6667, 0.4164], ["N", 0.3333, 0.1667, 0.4164], ["N", 0.5, 0.5, 0.4164], ["N", 0.6667, 0.8333, 0.4164], ["N", 0.5, 0.0, 0.4164], ["N", 0.6667, 0.3333, 0.4164], ["N", 0.8333, 0.6667, 0.4164], ["N", 0.8333, 0.1667, 0.4164], ["Ga", 0.0, 0.5, 0.3749], ["Ga", 0.1667, 0.8333, 0.3749], ["Ga", 0.0, 0.0, 0.3749], ["Ga", 0.1667, 0.3333, 0.3749], ["Ga", 0.3333, 0.6667, 0.3749], ["Ga", 0.3333, 0.1667, 0.3749], ["Ga", 0.5, 0.5, 0.3749], ["Ga", 0.6667, 0.8333, 0.3749], ["Ga", 0.5, 0.0, 0.3749], ["Ga", 0.6667, 0.3333, 0.3749], ["Ga", 0.8333, 0.6667, 0.3749], ["Ga", 0.8333, 0.1667, 0.3749], ["N", 0.1667, 0.6667, 0.3613], ["N", 0.3333, 1.0, 0.3613], ["N", 0.1667, 0.1667, 0.3613], ["N", 0.3333, 0.5, 0.3613], ["N", 0.5, 0.8333, 0.3613], ["N", 0.5, 0.3333, 0.3613], ["N", 0.6667, 0.6667, 0.3613], ["N", 0.8333, 1.0, 0.3613], ["N", 0.6667, 0.1667, 0.3613], ["N", 0.8333, 0.5, 0.3613], ["N", 0.0, 0.8333, 0.3613], ["N", 1.0, 0.3333, 0.3613], ["H", 0.3333, 1.0, 0.3397], ["H", 0.1667, 0.1667, 0.3397], ["H", 0.3333, 0.5, 0.3397], ["H", 0.5, 0.8333, 0.3397], ["H", 0.6667, 0.6667, 0.3397], ["H", 0.6667, 0.1667, 0.3397], ["H", 0.8333, 0.5, 0.3397], ["H", 0.0, 0.8333, 0.3397], ["H", 1.0, 0.3333, 0.3397], ["Ga", 0.9993, 0.4986, 0.0006], ["Ga", 0.1622, 0.8334, 0.0001], ["Ga", 0.9965, 0.9935, 0.002], ["Ga", 0.1688, 0.3338, 0.0011], ["Ga", 0.3302, 0.6661, 1.0], ["Ga", 0.3339, 0.1673, 0.0003], ["Ga", 0.5016, 0.4997, 0.0012], ["Ga", 0.6593, 0.8288, 0.9995], ["Ga", 0.5036, 0.0105, 0.9985], ["Ga", 0.6704, 0.3336, 0.0029], ["Ga", 0.825, 0.6557, 0.9999], ["Ga", 0.8444, 0.1655, 0.999], ["N", 0.1635, 0.6683, 0.0135], ["N", 0.3325, 0.0007, 0.013], ["N", 0.1632, 0.1637, 0.0137], ["N", 0.3344, 0.5009, 0.0144], ["N", 0.4955, 0.838, 0.0124], ["N", 0.5011, 0.3311, 0.015], ["N", 0.6644, 0.6662, 0.0139], ["N", 0.829, 0.9929, 0.0136], ["N", 0.6773, 0.168, 0.0131], ["N", 0.8346, 0.4984, 0.0153], ["N", 0.9915, 0.8251, 0.0139], ["N", 0.0046, 0.3335, 0.0139], ["Ga", 0.1661, 0.667, 0.0548], ["Ga", 0.3335, 0.0002, 0.0547], ["Ga", 0.1665, 0.1667, 0.0553], ["Ga", 0.3337, 0.5005, 0.0553], ["Ga", 0.4991, 0.8343, 0.0543], ["Ga", 0.4998, 0.3331, 0.0557], ["Ga", 0.6667, 0.6668, 0.055], ["Ga", 0.8321, 0.9988, 0.055], ["Ga", 0.6684, 0.1664, 0.0548], ["Ga", 0.8339, 0.5004, 0.0558], ["Ga", 0.9985, 0.8314, 0.0551], ["Ga", 0.0005, 0.3334, 0.0552], ["N", 0.0, 0.5, 0.0687], ["N", 0.1667, 0.8333, 0.0687], ["N", 0.0, 0.0, 0.0687], ["N", 0.1667, 0.3333, 0.0687], ["N", 0.3333, 0.6667, 0.0687], ["N", 0.3333, 0.1667, 0.0687], ["N", 0.5, 0.5, 0.0687], ["N", 0.6667, 0.8333, 0.0687], ["N", 0.5, 0.0, 0.0687], ["N", 0.6667, 0.3333, 0.0687], ["N", 0.8333, 0.6667, 0.0687], ["N", 0.8333, 0.1667, 0.0687], ["Ga", 0.0, 0.5, 0.1102], ["Ga", 0.1667, 0.8333, 0.1102], ["Ga", 0.0, 0.0, 0.1102], ["Ga", 0.1667, 0.3333, 0.1102], ["Ga", 0.3333, 0.6667, 0.1102], ["Ga", 0.3333, 0.1667, 0.1102], ["Ga", 0.5, 0.5, 0.1102], ["Ga", 0.6667, 0.8333, 0.1102], ["Ga", 0.5, 0.0, 0.1102], ["Ga", 0.6667, 0.3333, 0.1102], ["Ga", 0.8333, 0.6667, 0.1102], ["Ga", 0.8333, 0.1667, 0.1102], ["N", 0.1667, 0.6667, 0.1238], ["N", 0.3333, 1.0, 0.1238], ["N", 0.1667, 0.1667, 0.1238], ["N", 0.3333, 0.5, 0.1238], ["N", 0.5, 0.8333, 0.1238], ["N", 0.5, 0.3333, 0.1238], ["N", 0.6667, 0.6667, 0.1238], ["N", 0.8333, 1.0, 0.1238], ["N", 0.6667, 0.1667, 0.1238], ["N", 0.8333, 0.5, 0.1238], ["N", 0.0, 0.8333, 0.1238], ["N", 1.0, 0.3333, 0.1238], ["Ga", 0.1667, 0.6667, 0.1653], ["Ga", 0.3333, 1.0, 0.1653], ["Ga", 0.1667, 0.1667, 0.1653], ["Ga", 0.3333, 0.5, 0.1653], ["Ga", 0.5, 0.8333, 0.1653], ["Ga", 0.5, 0.3333, 0.1653], ["Ga", 0.6667, 0.6667, 0.1653], ["Ga", 0.8333, 1.0, 0.1653], ["Ga", 0.6667, 0.1667, 0.1653], ["Ga", 0.8333, 0.5, 0.1653], ["Ga", 0.0, 0.8333, 0.1653], ["Ga", 1.0, 0.3333, 0.1653], ["N", 0.0, 0.5, 0.1789], ["N", 0.1667, 0.8333, 0.1789], ["N", 0.0, 0.0, 0.1789], ["N", 0.1667, 0.3333, 0.1789], ["N", 0.3333, 0.6667, 0.1789], ["N", 0.3333, 0.1667, 0.1789], ["N", 0.5, 0.5, 0.1789], ["N", 0.6667, 0.8333, 0.1789], ["N", 0.5, 0.0, 0.1789], ["N", 0.6667, 0.3333, 0.1789], ["N", 0.8333, 0.6667, 0.1789], ["N", 0.8333, 0.1667, 0.1789], ["Ga", 0.0, 0.5, 0.2204], ["Ga", 0.1667, 0.8333, 0.2204], ["Ga", 0.0, 0.0, 0.2204], ["Ga", 0.1667, 0.3333, 0.2204], ["Ga", 0.3333, 0.6667, 0.2204], ["Ga", 0.3333, 0.1667, 0.2204], ["Ga", 0.5, 0.5, 0.2204], ["Ga", 0.6667, 0.8333, 0.2204], ["Ga", 0.5, 0.0, 0.2204], ["Ga", 0.6667, 0.3333, 0.2204], ["Ga", 0.8333, 0.6667, 0.2204], ["Ga", 0.8333, 0.1667, 0.2204], ["N", 0.1667, 0.6667, 0.234], ["N", 0.3333, 1.0, 0.234], ["N", 0.1667, 0.1667, 0.234], ["N", 0.3333, 0.5, 0.234], ["N", 0.5, 0.8333, 0.234], ["N", 0.5, 0.3333, 0.234], ["N", 0.6667, 0.6667, 0.234], ["N", 0.8333, 1.0, 0.234], ["N", 0.6667, 0.1667, 0.234], ["N", 0.8333, 0.5, 0.234], ["N", 0.0, 0.8333, 0.234], ["N", 1.0, 0.3333, 0.234], ["H", 0.3333, 1.0, 0.2556], ["H", 0.1667, 0.1667, 0.2556], ["H", 0.3333, 0.5, 0.2556], ["H", 0.5, 0.8333, 0.2556], ["H", 0.6667, 0.6667, 0.2556], ["H", 0.6667, 0.1667, 0.2556], ["H", 0.8333, 0.5, 0.2556], ["H", 0.0, 0.8333, 0.2556], ["H", 1.0, 0.3333, 0.2556], ["O", 0.8788, 0.7451, 0.8366], ["Si", 0.2404, 0.5031, 0.9416], ["O", 0.0539, 0.8858, 0.6988], ["O", 0.6486, 0.3377, 0.9629], ["O", 0.7558, 0.8432, 0.8597], ["Si", 0.9267, 0.0495, 0.9415], ["Si", 0.6903, 0.3961, 0.7536], ["O", 0.0967, 0.4048, 0.6765], ["Si", 0.2813, 0.9819, 0.7367], ["O", 0.119, 0.1247, 0.6763], ["O", 0.6661, 0.4655, 0.9211], ["Si", 0.5599, 0.4458, 0.8559], ["Si", 0.103, 0.0479, 0.7065], ["B", 0.109, 0.407, 0.6472], ["O", 0.247, 0.0991, 0.7245], ["O", 0.1434, 0.8592, 0.9625], ["O", 0.741, 0.1475, 0.8879], ["B", 0.7776, 0.735, 0.6798], ["B", 0.5895, 0.3412, 0.907], ["B", 0.8575, 0.032, 0.6354], ["O", 0.7814, 0.9315, 0.9287], ["Si", 0.4189, 0.5278, 0.7077], ["B", 0.6257, 0.808, 0.6562], ["O", 0.4367, 0.04, 0.7482], ["O", 0.5913, 0.4086, 0.8246], ["O", 0.9448, 0.3678, 0.8409], ["O", 0.6074, 0.7923, 0.9626], ["O", 0.0684, 0.4168, 0.7315], ["O", 0.5484, 0.8765, 0.6624], ["O", 0.8322, 0.3856, 0.7551], ["O", 0.4977, 0.7511, 0.7697], ["Si", 0.0189, 0.7353, 0.8395], ["O", 0.0591, 0.6275, 0.758], ["O", 0.977, 0.0383, 0.7253], ["O", 0.8478, 0.3981, 0.8832], ["O", 0.333, 0.0817, 0.8491], ["O", 0.9851, 0.5921, 0.8549], ["O", 0.4723, 0.4573, 0.963], ["O", 0.3051, 0.778, 0.7814], ["B", 0.5013, 0.5457, 0.6504], ["B", 0.6468, 0.8299, 0.9356], ["Si", 0.9774, 0.4895, 0.7391], ["B", 0.7713, 0.7315, 0.853], ["O", 0.8918, 0.0133, 0.8239], ["O", 0.7904, 0.8222, 0.7448], ["O", 0.1719, 0.8997, 0.7624], ["O", 0.5448, 0.679, 0.6402], ["B", 0.5716, 0.2964, 0.8086], ["O", 0.2542, 0.8705, 0.7108], ["O", 0.5328, 0.1705, 0.8205], ["B", 0.6562, 0.0742, 0.8657], ["B", 0.8419, 0.9759, 0.797], ["O", 0.1557, 0.0747, 0.8775], ["O", 0.5948, 0.3115, 0.7801], ["B", 0.3474, 0.3402, 0.96], ["O", 0.6113, 0.3227, 0.7238], ["O", 0.9895, 0.0344, 0.6331], ["O", 0.3472, 0.7778, 0.6302], ["O", 0.5584, 0.7747, 0.9128], ["B", 0.0881, 0.9215, 0.9478], ["O", 0.7005, 0.7996, 0.6798], ["O", 0.9436, 0.4475, 0.9645], ["O", 0.0011, 0.6989, 0.621], ["B", 0.5513, 0.1546, 0.6488], ["O", 0.3203, 0.2074, 0.9625], ["O", 0.5419, 0.2152, 0.9206], ["B", 0.9256, 0.4526, 0.8595], ["B", 0.8118, 0.2781, 0.8983], ["O", 0.0354, 0.1149, 0.915], ["O", 0.2764, 0.3741, 0.7139], ["O", 0.2272, 0.3617, 0.9596], ["O", 0.7009, 0.8854, 0.7949], ["B", 0.2077, 0.0045, 0.862], ["O", 0.7025, 0.0153, 0.8469], ["O", 0.1118, 0.7496, 0.6708], ["B", 0.4634, 0.102, 0.8447], ["O", 0.4895, 0.0197, 0.635], ["O", 0.2341, 0.1082, 0.6336], ["O", 0.776, 0.6607, 0.703], ["O", 0.0883, 0.4414, 0.9272], ["O", 0.6738, 0.6045, 0.8634], ["O", 0.1084, 0.9451, 0.9195], ["O", 0.3527, 0.5727, 0.8206], ["B", 0.8975, 0.9581, 0.7476], ["O", 0.8714, 0.5116, 0.6612], ["O", 0.6158, 1.0, 0.7663], ["Si", 0.7091, 0.6628, 0.7335], ["B", 0.0988, 0.0452, 0.9037], ["Si", 0.1782, 0.4443, 0.7064], ["B", 0.077, 0.3941, 0.8358], ["B", 0.3603, 0.6954, 0.7743], ["O", 0.321, 0.6023, 0.7049], ["O", 0.6407, 0.0995, 0.7219], ["O", 0.5223, 0.0838, 0.9623], ["O", 0.4156, 0.6592, 0.8738], ["O", 0.5297, 0.1508, 0.6773], ["O", 0.999, 0.9688, 0.961], ["O", 0.3566, 0.543, 0.9175], ["Si", 0.1507, 0.7595, 0.7779], ["B", 0.1413, 0.8335, 0.6939], ["O", 0.9446, 0.5375, 0.7087], ["O", 0.7947, 0.3115, 0.6894], ["O", 0.1679, 0.4333, 0.8584], ["O", 0.0784, 0.4933, 0.632], ["O", 0.2772, 0.6264, 0.9632], ["Si", 0.9633, 0.6763, 0.6545], ["B", 0.786, 0.9589, 0.844], ["O", 0.2746, 0.5518, 0.7739], ["O", 0.7327, 0.5595, 0.7542], ["O", 0.8568, 0.739, 0.6567], ["O", 0.9269, 0.0199, 0.7738], ["B", 0.4454, 0.6613, 0.9021], ["B", 0.5608, 0.0423, 0.7453], ["B", 0.6038, 0.8808, 0.7767], ["O", 0.1317, 0.8632, 0.8584], ["O", 0.7731, 0.594, 0.9632], ["B", 0.872, 0.4527, 0.6864], ["O", 0.8431, 0.2952, 0.9264], ["O", 0.4052, 0.4259, 0.8573], ["O", 0.4884, 0.5176, 0.6786], ["B", 0.1266, 0.1051, 0.6479], ["O", 0.0778, 0.7415, 0.8081], ["O", 0.5251, 0.057, 0.8635], ["B", 0.9608, 0.3977, 0.9398], ["B", 0.4551, 0.8792, 0.6447], ["Si", 0.6412, 0.222, 0.7029], ["O", 0.7395, 0.8978, 0.6327], ["Si", 0.3364, 0.5233, 0.8536], ["B", 0.6975, 0.474, 0.9493], ["O", 0.9189, 0.1534, 0.964], ["B", 0.2492, 0.5008, 0.8007], ["O", 0.4788, 0.4452, 0.6318], ["O", 0.6164, 0.2698, 0.6332], ["O", 0.8488, 0.1467, 0.6325], ["B", 0.5668, 0.204, 0.9485], ["O", 0.5601, 0.3383, 0.8791], ["O", 0.158, 0.3281, 0.6345], ["O", 0.5412, 0.5952, 0.7309], ["O", 0.1198, 0.3943, 0.8085]]}, "definitions": "The barrier for holes is the channel's valence edge less the insulator's, and that for electrons is the insulator's conduction edge less the channel's. By our own rule, the glass's valence edge passes over one filled level for every 20 anions, which in oxides usually puts it 0.2 to 0.7 eV under the highest, and with nitrogen can put it further. Its conduction edge passes over up to as many empty levels that are spread over fewer than ten atoms.", "run_times": ["r²SCAN and HSE06 on the channel's crystal (4 atoms): 11 s on 16 vCPUs (Intel Xeon).", "melt, quench and vibrations of the glass with PET-MAD, 6 runs (122 atoms): 3,796 to 4,009 s each on 4 vCPUs (AMD EPYC).", "r²SCAN relaxation of the glass in the DFT code, 6 runs (122 atoms): 417 to 1,192 s each on 16 vCPUs (AMD EPYC, Intel Xeon).", "levels of the glass in the DFT code, once with HSE06 and twice with dielectric-dependent PBE0, 6 runs (122 atoms): 204 to 392 s each on 16 vCPUs (AMD EPYC).", "melt and quench of the insulator on the channel with PET-MAD, 10 runs (307 atoms): 1,532 to 2,630 s each on 16 vCPUs (AMD EPYC).", "r²SCAN relaxation of the stack in the DFT code, 10 runs (397 atoms): 406 to 893 s each on 16 vCPUs (AMD EPYC, Intel Xeon)."]}